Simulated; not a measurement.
{"formula": "MnGa2TeSe3", "space_group": "P1", "property": "piezoelectric response", "method": {"name": "r²SCAN+rVV10, from the Berry phases and stresses of strained cells, the Born charges and the vibrations at Γ, at 0 K, with those charges from Berry phases, and with the electronic permittivity in PBEsol+U (U = 3.9 eV on Mn), in its magnetic order", "program": "dft", "known_error": "In our tests of r²SCAN on three crystals like wurtzite, d₃₃ was 2 to 20% from the measured one, and a soft crystal's coefficients, or those whose electrons' and atoms' parts largely cancel, can be much further off; none of those tests was on a magnet."}, "notes": ["The coefficients are the independent ones of one domain, in Voigt's notation, with x along a and y in the plane of a and b. e is for a held strain, and d for a free crystal. Both change sign in the inverted crystal.", "The values leave out spin–orbit coupling.", "The remaining notes are on the crystal's structure and ground state.", "Without a U, the gap in r²SCAN+rVV10 of a compound with moments on an open d shell can be several times too narrow.", "r²SCAN+rVV10 can choose the wrong magnetic order, or give one to a crystal that really has none."], "caution": "Some of these results are doubtful; see the notes after them.", "structure": {"cell": {"a": 5.723, "b": 5.824, "c": 6.787, "alpha": 113.96, "beta": 114.34, "gamma": 90.85}, "sites": [["Mn", "1a", 0, 0, 0], ["Ga", "1a", 0.5281, 0.4875, 0.012], ["Ga", "1a", 0.7842, 0.2587, 0.5209], ["Te", "1a", 0.3974, 0.8602, 0.2925], ["Se", "1a", 0.156, 0.1219, 0.7491], ["Se", "1a", 0.626, 0.6048, 0.7459], ["Se", "1a", 0.9085, 0.3944, 0.2776]], "relaxed_in": "r²SCAN+rVV10", "starting_structure": "a calculated one from the Open Quantum Materials Database"}, "values": {"largest_longitudinal_e_C_per_m2": 0.13, "largest_longitudinal_d_pC_per_N": 2.1, "largest_shear_d_pC_per_N": 4.8, "size_of_hydrostatic_d_pC_per_N": 0.3, "largest_longitudinal_g_mV_m_per_N": 22.4, "largest_thickness_coupling_k2_percent": 0.2, "largest_shear_thickness_coupling_k2_percent": 0.5, "largest_clamped_film_e31f_C_per_m2": 0.14, "largest_harvesting_figure_GPa": 0.21, "e_C_per_m2": {"e11": 0.04, "e12": -0.01, "e13": 0.0, "e14": -0.04, "e15": -0.03, "e16": 0.0, "e21": 0.01, "e22": 0.03, "e23": 0.01, "e24": 0.01, "e25": -0.04, "e26": 0.03, "e31": -0.01, "e32": -0.03, "e33": 0.02, "e34": 0.0, "e35": 0.04, "e36": -0.11}, "d_pC_per_N": {"d11": 1.3, "d12": -0.7, "d13": -0.5, "d14": -1.5, "d15": -0.8, "d16": -0.1, "d21": -0.3, "d22": 0.8, "d23": -0.3, "d24": 0.6, "d25": -1.5, "d26": 1.2, "d31": 0.1, "d32": -1.1, "d33": 1.0, "d34": -0.2, "d35": 1.7, "d36": -4.3}}, "ground_state": {"method": "r²SCAN+rVV10", "program": "dft", "energy_above_hull_meV_per_atom": 15, "magnetic_order": "antiferromagnetic"}, "notes_on_the_results": {"notes": ["Those differ slightly, which adds to the error of any difference between the runs, and can by itself fail a check.", "Perturbation theory here doesn't take r²SCAN with spin, so the electronic permittivity, on which k² and g rest in part, is PBEsol+U's. HSE06 gave no electronic permittivity. The response to a field didn't converge with the k-points of our usual mesh, and no finer one was run. So PBEsol stood in for HSE06, with a U of 3.9 eV on Mn. In our tests PBEsol+U's value was 8 to 34% above HSE06's in seven magnets, and 81% in one with a narrow gap, so it doesn't compare well with another crystal's in HSE06.", "Elastic constants, with the atoms free and no field: C₁₁ = 55.4, C₁₂ = 26.8, C₁₃ = 33.6, C₂₂ = 55.3, C₂₃ = 33.2, C₃₃ = 57.9, C₄₄ = 30.7, C₅₅ = 31.2 and C₆₆ = 25.9 GPa, among others.", "The longitudinal e is largest in size along (x, y, z) = (−0.66, −0.52, 0.54), at −0.13 C/m². Of that, +0.60 comes from the electrons with the atoms held, and −0.73 from the atoms' shifts.", "A plate's most nearly longitudinal thickness vibration has a coupling k² of up to 0.2%, with the plate's normal along (x, y, z) = (−0.69, −0.51, 0.51). Along it, the static permittivity with the cell held is 10.7, and the stiffness against stretching is 85 GPa. A shear thickness vibration's k² is up to 0.5%, with the normal along (x, y, z) = (0.00, −0.71, 0.70). Its motion is along (x, y, z) = (1.00, −0.05, 0.02), with an e of 0.11 C/m² in size and a stiffness at zero field of 27.2 GPa. The static permittivity along that normal is 10.8.", "In a film that its substrate holds in the plane, the transverse coefficient e₃₁,f, which is the charge on its faces for a stretch in the plane, is up to 0.14 C/m² in size, with the film's normal along (x, y, z) = (0.06, 0.00, 1.00). With that normal, e₃₁,f is −0.14 C/m² for a stretch along (x, y, z) = (0.67, 0.74, −0.04), against +0.08 for one across that. Of the −0.14, +0.54 comes from the electrons with the atoms held, and −0.68 from the atoms' shifts. The harvesting figure e₃₁,f²/ε is up to 0.21 GPa, with the normal along (x, y, z) = (0.08, −0.05, 1.00), where the film's relative permittivity is 11.3.", "In size, the largest longitudinal d is 2.1 pC/N, along (x, y, z) = (−0.69, −0.54, 0.48). The largest voltage coefficient g of a plate with electrodes on its faces, which is d over the free crystal's permittivity, both along its normal, is 22.4 mV m/N, along (x, y, z) = (−0.70, −0.55, 0.47). The largest shear coefficient of any cut is 4.8 pC/N in size, with the field along (x, y, z) = (−0.06, −0.67, 0.74), and the shear in a plane that contains the field. The hydrostatic coefficient, which is the polarisation that an equal pressure on all sides gives, is 0.3 pC/N in size.", "The electrons' and the atoms' parts largely cancel, so e and the figures that follow from it are rough.", "For comparison, the crystal was relaxed again and calculated wholly in PBEsol, with a U of 3.9 eV on Mn, without dispersion forces. Its volume there is 0.1% larger. Its gap on the k-mesh is then 1.54 eV. That gives a largest longitudinal e of 0.16 C/m² and d of 3.1 pC/N. That relaxation, and any run in PBEsol with phonons or Berry phases, count in this record's times, but not in its values."]}, "run_times": {"this_property": ["r²SCAN+rVV10 finite-difference Γ-point phonons with their ground state (14 atoms, 48 k-points, spin-polarised): 15 min on 16 vCPUs (AMD EPYC).", "r²SCAN+rVV10 single point with Berry-phase polarisation, 56 runs (14 atoms, spin-polarised): from 21 s (75 k-points) to 93 s (120 k-points) on 16 vCPUs, summing to 34 min.", "HSE06 single point (14 atoms, 12 k-points, spin-polarised): 47 s on 16 vCPUs (AMD EPYC).", "HSE06 DFPT permittivity and Born charges with their ground state (14 atoms, 12 k-points, spin-polarised): 17 min on 32 vCPUs (AMD EPYC).", "PBEsol+U single point (14 atoms, 32 k-points, spin-polarised): 34 s on 4 vCPUs (AMD EPYC).", "PBEsol+U single point, 2 runs (14 atoms, 126 k-points, spin-polarised): 16 to 31 s each on 16 vCPUs (AMD EPYC).", "PBEsol+U single point with band energies, 6 runs (14 atoms, 126 k-points, spin-polarised): from 16 s (bands at 8 k-points) to 54 s (bands at 116 k-points) on 16 vCPUs (AMD EPYC), summing to 3.2 min.", "PBEsol+U DFPT permittivity and Born charges with their ground state (14 atoms, 12 k-points, spin-polarised): 91 s on 16 vCPUs (AMD EPYC).", "PBEsol+U DFPT permittivity and Born charges with their ground state (14 atoms, 48 k-points, 100-point k-mesh for the density and further k-points of its own for the field's response, spin-polarised): 3.8 min on 16 vCPUs (AMD EPYC).", "PBEsol+U relaxation (14 atoms, 32 k-points, spin-polarised, 5 steps): 18 s on 16 vCPUs (AMD EPYC).", "PBEsol+U DFPT Γ-point phonons, permittivity and Born charges with their ground state (14 atoms, 48 k-points, 100-point k-mesh for the density and further k-points of its own for the field's response, spin-polarised): 4.7 min on 16 vCPUs (AMD EPYC).", "PBEsol+U single point with Berry-phase polarisation, 13 runs (14 atoms, 120 k-points, spin-polarised): 23 to 45 s each on 16 vCPUs, summing to 6.0 min.", "Together these used 28 vCPU-hours."]}}